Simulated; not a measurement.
{"material": "P-62m Pt₂Ge(10-10) on C2/m Nb₂Se(001)", "family": "joints between two conductors", "design": {"substrate": "Nb2Se", "film": "Pt2Ge", "fit": 1}, "method": "One abrupt interface between two stoichiometric slabs in vacuum, at 0 K, with the film strained to the substrate. Each crystal was relaxed beforehand in r²SCAN+rVV10 in VASP. The learned potential PET-MAD ranked its faces and endings, and with D3 chose the arrangement, and but for a ferromagnet set the film's thinning and inner displacements and each slab's far face, which DFT holds as they are. r²SCAN+rVV10 in our DFT code (PAW, 480 eV, dipole correction) relaxed up to 6 Å on each side of the interface, and the same atoms of each slab alone, for up to three pairs of endings. The values are those of the pair with the highest work of separation less what its two cuts cost in the potential.", "check_against_measurements": {"summary": "The works were compared with published values for 30 pairs. The 6 pairs of solid elements, whose values rest on estimated surface energies, were 0.27 J/m² off (root mean square), but the 24 of a metal on a carbide, nitride or boride, mostly measured as liquid drops and then raised by 28% (the median by which the solid metals' calculated surface energies exceed their liquids' measured surface tensions), were 1.3 J/m² too high on average, and their differences hardly beat predicting none (1.15 against 1.26 J/m²). The work functions of 41 faces, nearly all of elements, were 0.31 eV off, and 0.11 eV too low on average. Works between other compounds, and the distance, are unchecked. About a fifth of the library was added after this comparison: most of its magnets, ordered alloys and semimetals, every crystal of over 24 atoms, and those with Pr, Nd or a noble gas.", "properties": {"work of separation": {"bar": "missed, with an error in a change of 1.18 J/m², against a bar of 0.45 and 1.44 for predicting no change", "least_change_taken_as_resolved": "1.45 J/m²"}, "contact potential": {"bar": "missed, with an error in a change of 0.41 eV, against a bar of 0.30 and 0.82 for predicting no change", "least_change_taken_as_resolved": "0.45 eV"}}}, "warnings": ["Nothing tests whether the two crystals would react, or whether this interface could be grown. Other faces, endings or oxygen contents can give very different values."], "substrate": {"formula": "Nb2Se", "space_group": "C2/m", "lattice_lengths_A": [13.995, 3.426, 9.312], "face": "(001)", "cells_in_the_ending": 1, "outer_planes_before_relaxing": "NbSe, Se at 0.6 Å, Nb₂ at 2.3 Å, Nb at 2.6 Å", "bare_work_function_eV": 3.65}, "film": {"formula": "Pt2Ge", "space_group": "P-62m", "lattice_lengths_A": [6.712, 6.712, 3.548], "face": "(10-10)", "cells_in_the_ending": 1, "outer_planes_before_relaxing": "PtGe, Pt at 0.6 Å, Pt₂Ge at 2.2 Å", "bare_work_function_eV": 5.18}, "fit": "2 cells of Pt₂Ge(10-10) on 2 of Nb₂Se(001), with [0001] along [010], in 48.0 Å² and 84 atoms; the film is strained by +4.3% and −3.4% in the plane and −0.9% along its normal", "values": {"work_of_separation_J_per_m2": 1.9, "shortest_distance_across_A": 2.59, "contact_potential_eV": 1.53}, "standard_errors": {}, "definitions": {"work_of_separation_J_per_m2": "The energy to part the interface into two relaxed slabs, with the film still strained.", "shortest_distance_across_A": "The shortest distance between an atom of the substrate and one of the film.", "contact_potential_eV": "The film's work function less the substrate's, on the bare faces that join."}, "search": ["the learned potential PET-MAD, with D3's dispersion, relaxed 32 placings, and has a work of separation of 2.17 J/m² for this one", "Nb₂Se ends, before relaxing and in one cell of its face, in NbSe, Se at 0.6 Å, Nb₂ at 2.3 Å, Nb at 2.6 Å", "Pt₂Ge ends, before relaxing and in one cell of its face, in PtGe, Pt at 0.6 Å, Pt₂Ge at 2.2 Å"], "other_endings": [], "bonding": "shortest distance across 2.59 Å (Pt–Se, the film's atom first); contacts within 1.17 times their covalent radii and 0.7 Å of both atoms' shortest: Pt–Se 4.2 per nm² at 2.59–2.80 Å, Pt–Nb 12.5 per nm² at 2.67–2.90 Å", "structure": {"cell_A": [[3.426, 0.0, 0.0], [0.0, 13.995, 0.0], [0.0, 0.0, 43.2]], "symbols": "Nb Se Se Nb Nb Nb Nb Nb Nb Se Se Nb Nb Se Se Nb Nb Nb Nb Nb Nb Se Se Nb Nb Se Se Nb Nb Nb Nb Nb Nb Se Se Nb Nb Se Se Nb Nb Nb Nb Nb Nb Se Se Nb Pt Ge Pt Pt Pt Ge Pt Ge Pt Pt Ge Pt Pt Pt Ge Pt Ge Pt Pt Ge Pt Pt Pt Ge Pt Ge Pt Pt Ge Pt Pt Pt Ge Pt Ge Pt", "substrate_atoms": 48, "positions_from_the_learned_potential_A": [[1.71, 3.22, 7.72], [3.42, 1.23, 7.5], [3.42, 5.24, 7.89], [1.71, 0.49, 9.54], [3.42, 2.92, 9.76], [1.71, 5.22, 9.95], [3.43, 0.61, 11.87], [1.71, 2.84, 12.06], [3.43, 5.24, 12.27], [1.71, 0.57, 13.86], [1.71, 4.57, 14.26], [3.43, 2.57, 14.42], [1.71, 3.61, 16.71], [3.43, 1.61, 16.87], [3.43, 5.61, 17.28], [1.71, 0.94, 18.86], [0.0, 3.34, 19.07], [1.71, 5.57, 19.26], [0.0, 1.0, 21.2], [1.72, 3.25, 21.39], [0.01, 5.65, 21.57], [1.72, 1.0, 23.15], [1.72, 4.99, 23.55], [0.01, 3.0, 23.72], [3.42, 10.22, 7.72], [1.71, 8.23, 7.5], [1.71, 12.23, 7.89], [3.42, 7.48, 9.54], [1.71, 9.92, 9.76], [3.42, 12.22, 9.95], [1.71, 7.61, 11.87], [3.43, 9.84, 12.06], [1.71, 12.23, 12.27], [3.43, 7.57, 13.86], [0.0, 11.57, 14.26], [1.71, 9.57, 14.42], [0.0, 10.61, 16.71], [1.71, 8.6, 16.87], [1.71, 12.61, 17.28], [0.0, 7.94, 18.86], [1.71, 10.33, 19.07], [0.0, 12.58, 19.27], [1.72, 8.02, 21.14], [0.0, 10.24, 21.39], [1.72, 12.64, 21.6], [0.01, 7.98, 23.1], [0.0, 11.93, 23.58], [1.72, 9.89, 23.79], [1.72, 11.85, 35.7], [0.0, 2.94, 35.68], [3.43, 0.27, 35.35], [1.71, 2.15, 33.98], [0.0, 11.48, 33.53], [1.72, 13.52, 33.76], [0.0, 0.6, 32.11], [0.05, 9.97, 31.73], [1.72, 12.41, 31.47], [1.73, 1.81, 30.17], [0.03, 13.53, 29.91], [0.01, 11.16, 29.49], [1.71, 12.52, 27.5], [0.02, 0.99, 28.0], [1.73, 10.02, 27.89], [0.01, 10.62, 26.04], [3.43, 13.53, 26.02], [1.74, 1.59, 25.7], [1.72, 4.86, 35.7], [0.0, 9.94, 35.68], [3.43, 7.26, 35.35], [1.71, 9.15, 33.98], [0.0, 4.48, 33.53], [1.72, 6.52, 33.76], [0.0, 7.6, 32.11], [0.05, 2.97, 31.73], [1.72, 5.41, 31.47], [1.74, 8.95, 30.24], [0.01, 6.45, 29.93], [0.01, 4.04, 29.52], [1.73, 5.69, 27.9], [0.02, 8.06, 28.18], [1.73, 2.97, 27.91], [0.01, 3.9, 26.31], [0.01, 6.43, 26.14], [1.72, 8.25, 25.94]], "relaxed_positions_A": [[1.71, 3.22, 7.72], [3.42, 1.23, 7.5], [3.42, 5.24, 7.89], [1.71, 0.49, 9.54], [3.42, 2.92, 9.76], [1.71, 5.22, 9.95], [3.43, 0.61, 11.87], [1.71, 2.84, 12.06], [3.43, 5.24, 12.27], [1.71, 0.57, 13.86], [1.71, 4.57, 14.26], [3.43, 2.57, 14.42], [1.71, 3.61, 16.71], [3.43, 1.61, 16.87], [3.43, 5.61, 17.28], [1.71, 0.94, 18.86], [0.0, 3.34, 19.07], [1.71, 5.56, 19.25], [0.0, 0.99, 21.22], [1.72, 3.25, 21.38], [0.0, 5.66, 21.55], [1.72, 1.04, 23.19], [1.72, 5.03, 23.52], [0.0, 3.08, 23.78], [3.42, 10.22, 7.72], [1.71, 8.23, 7.5], [1.71, 12.23, 7.89], [3.42, 7.48, 9.54], [1.71, 9.92, 9.76], [3.42, 12.22, 9.95], [1.71, 7.61, 11.87], [3.43, 9.84, 12.06], [1.71, 12.23, 12.27], [3.43, 7.57, 13.86], [0.0, 11.57, 14.26], [1.71, 9.57, 14.42], [0.0, 10.61, 16.71], [1.71, 8.6, 16.87], [1.71, 12.61, 17.28], [0.0, 7.94, 18.86], [1.71, 10.33, 19.07], [0.0, 12.57, 19.26], [1.72, 8.04, 21.15], [0.0, 10.24, 21.35], [1.71, 12.62, 21.57], [0.0, 7.99, 23.1], [0.0, 11.89, 23.56], [1.72, 9.87, 23.86], [1.71, 11.83, 35.72], [-0.0, 2.92, 35.7], [3.42, 0.24, 35.38], [1.7, 2.12, 34.01], [-0.0, 11.45, 33.56], [1.71, 13.49, 33.78], [-0.0, 0.57, 32.13], [0.04, 9.94, 31.75], [1.72, 12.38, 31.5], [1.72, 1.75, 30.16], [0.0, 13.51, 29.92], [0.01, 11.13, 29.51], [1.72, 12.51, 27.54], [0.01, 0.94, 27.99], [1.73, 10.0, 27.92], [0.01, 10.64, 26.06], [3.44, 13.48, 26.02], [1.72, 1.72, 25.69], [1.71, 4.83, 35.72], [-0.0, 9.91, 35.7], [3.42, 7.24, 35.38], [1.7, 9.12, 34.01], [-0.0, 4.45, 33.56], [1.71, 6.49, 33.78], [-0.0, 7.57, 32.13], [0.04, 2.95, 31.75], [1.72, 5.38, 31.5], [1.73, 8.94, 30.26], [0.0, 6.43, 29.95], [0.01, 3.98, 29.55], [1.72, 5.71, 28.06], [0.02, 8.05, 28.2], [1.72, 2.98, 27.92], [0.01, 3.97, 26.36], [0.01, 6.45, 26.13], [1.73, 8.25, 25.99]], "largest_force_eV_per_A": 0.043}, "run_times": ["structure search with the learned potential PET-MAD and D3 (84 atoms): 127 s on 16 vCPUs (AMD EPYC).", "r²SCAN+rVV10 relaxation of a slab in our DFT code, 3 runs (36 to 84 atoms): 47 to 277 s each on 16 vCPUs (AMD EPYC, Intel Xeon).", "r²SCAN+rVV10 single point of a slab in our DFT code, 3 runs (36 to 84 atoms): 18 to 170 s each on 16 vCPUs (AMD EPYC)."]}